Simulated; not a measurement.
{"formula": "MgAg2Zn", "space_group": "Fm-3m", "property": "surface energy and work function", "of": {"face": "(1 0 0)", "terminations": ["2 Ag, with MgZn at 1.60 Å beneath it as cut", "MgZn, with 2 Ag at 1.60 Å beneath it as cut"]}, "method": {"name": "r²SCAN on a slab", "program": "dft", "known_error": "In our r²SCAN tests, work functions were 0.2 eV too low on average and up to 0.7 (37 faces of 16 crystals), and five elements' mean surface energies within 21% of measurement; compounds' are untested."}, "notes": ["The surface stress is rough: in our test on one face of a metal, it went from 0.8 to 1.9 N/m with the mesh and the thickness.", "The cut breaks 19.4 Ag–Zn (2.78 Å), 19.4 Mg–Ag (2.78 Å), 9.7 Ag–Ag (3.21 Å) and 9.7 Mg–Zn (3.21 Å) bonds per nm², for the two new faces together.", "The slab's two sides differ, so its energy and stress are their means, and any pair of numbers is in the order of the terminations.", "The slab is bare and stoichiometric. A learned potential (PET-OMat) chose its cut and starting positions, from which r²SCAN relaxed it, with its middle held. A reconstruction may have been missed, and no other thickness was tried."], "structure": {"cell": {"a": 6.421}, "sites": [["Mg", "4a", 0, 0, 0], ["Ag", "8c", 0.25, 0.25, 0.25], ["Zn", "4b", 0.5, 0.5, 0.5]], "relaxed_in": "r²SCAN", "starting_structure": "a measured one from the Crystallography Open Database", "slab": {"atoms": 20, "thickness_A": 16.1, "surface_cell": {"a": 4.54, "b": 4.54, "gamma": 90.0}}}, "values": {"mean_surface_energy_J_per_m2": 1.12, "work_function_eV": [4.17, 3.37], "mean_tensile_surface_stress_averaged_over_directions_N_per_m": 1.2, "outer_atoms_move_out_from_slab_middle_A": [{"Ag": -0.07}, {"Mg": 0.02, "Zn": -0.21}]}, "ground_state": {"method": "r²SCAN", "program": "dft", "energy_above_hull_meV_per_atom": 4, "magnetic_order": "none"}, "notes_on_the_results": {"notes": ["Another cut of this face gives 1.16 J/m², as the mean of its two sides.", "Another cut of this face gives 1.18 J/m²."]}, "run_times": {"this_property": ["The learned potential PET-OMat, first guess at the structure, which DFT may not use (4 atoms): 7 s on 4 vCPUs (AMD EPYC).", "The learned potential PET-OMat, screening and relaxations of candidate slabs, 3 runs (at most 112 atoms): from 25 s (1 face) to 79 s (8 faces) on 16 vCPUs, summing to 2.4 min.", "r²SCAN relaxation in a fixed cell, 7 runs (cell with vacuum): from 12 s (16 atoms, 64 k-points, 4 steps) to 88 s (40 atoms, 32 k-points, 6 steps) on 16 vCPUs (AMD EPYC), summing to 5.0 min.", "r²SCAN single point, 6 runs (cell with vacuum): from 27 s (20 atoms, 144 k-points) to 79 s (32 atoms, 84 k-points) on 16 vCPUs (AMD EPYC), summing to 5.3 min.", "r²SCAN single point, 6 runs: from 28 s (4 atoms, 2,592 k-points) to 1.7 min (8 atoms, 1,512 k-points) on 4 vCPUs (AMD EPYC), summing to 5.9 min.", "Together these used 3.8 vCPU-hours.", "These runs were for 7 cuts of its faces together."]}}